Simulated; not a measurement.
{"formula": "CsRbLi4Sb2", "space_group": "Pmm2", "property": "refractive index and optical absorption", "method": {"name": "r²SCAN+rVV10 by independent particles, moved to HSE06's gap, without excitons, local fields, phonons or spin–orbit coupling", "program": "dft", "known_error": "In our tests on 54 crystals with direct gaps over 1.2 eV, it missed the refractive index measured below the gap by 3% on average, while Abbe numbers were about a quarter too high, and absorption near the edge was often only half the measured."}, "notes": ["If p, d or f levels of Sb form a band edge, spin–orbit coupling mixes them, which can brighten a weak or forbidden transition, though not one that parity forbids, and can shrink the spread between polarisations.", "The onsets share the error of HSE06's gap. In our tests on 150 semiconductors to which it gave 1 to 4 eV, HSE06 missed the measured gap by 0.3 eV on average, and was up to about 1 eV too narrow in ionic ones.", "The remaining notes are on the crystal's structure and ground state.", "Without spin–orbit coupling, a narrow gap in r²SCAN+rVV10 of a compound of Sb, Te, Hg or Tl can be too wide as well as too narrow."], "caution": "Some of these results are doubtful; see the notes after them.", "structure": {"cell": {"a": 4.785, "b": 7.405, "c": 6.848}, "sites": [["Cs", "1a", 0, 0, 0], ["Rb", "1d", 0.5, 0.5, 0.2075], ["Li", "2g", 0, 0.1892, 0.5175], ["Li", "2h", 0.5, 0.3119, 0.6888], ["Sb", "1b", 0, 0.5, 0.751], ["Sb", "1c", 0.5, 0, 0.4593]], "relaxed_in": "r²SCAN+rVV10", "starting_structure": "a calculated one from the Open Quantum Materials Database"}, "values": {"refractive_index_at_long_wavelengths": 2.47, "electronic_permittivity": 6.1, "refractive_index_at_589_nm": 3.02, "refractive_index_at_589_nm_by_polarisation": {"along a": 2.85, "along b": 3.14, "along c": 3.05}, "birefringence_at_long_wavelengths": 0.041, "birefringence_at_589_nm": 0.29, "abbe_number": null, "onset_of_direct_absorption_at_1_per_μm_eV": 1.93, "onset_above_band_gap_eV": 0.56, "onset_of_direct_absorption_at_10_per_μm_eV": 2.42, "direct_absorption_at_589_nm_per_μm": 2.3, "efficiency_of_an_ideal_solar_cell_0.5_μm_thick_by_direct_absorption_percent": 19.2}, "ground_state": {"method": "r²SCAN+rVV10", "program": "dft", "energy_above_hull_meV_per_atom": 3, "magnetic_order": "none"}, "notes_on_the_results": {"notes": ["Every transition is moved up by 0.21 eV, which makes the least direct gap 1.37 eV, as in HSE06. That is also its band gap.", "The transition across r²SCAN+rVV10's least direct gap, at Γ, is weak: its Kane energy 2|p|²/m is 0.45 eV, as a mean over polarisations (1.4 along a, 0.00 along b and 0.00 along c). The first transition at that point whose mean Kane energy is 1 eV or more lies 0.53 eV higher.", "Direct absorption that is under 1 per μm, but can still matter in a thick piece, begins at the least direct gap of 1.37 eV.", "Some polarisation reaches 1 per μm at 1.90 eV, and at 2.20 eV all of them do, a spread of 0.30 eV. By axis, it is first reached at 2.20 eV along a, 1.90 eV along b and 2.16 eV along c.", "Up to 8 eV, the mean ε₂, smoothed by 0.1 eV, has peaks of 11 at 3.5 eV and 9.2 at 4.7 eV.", "Light of 589 nm lies above the direct gap, so the index there is the real part of a complex one, which we haven't tested and which can change fast with the wavelength. The mean index rises by 0.3406 from 656 to 486 nm, for an Abbe number of 5.9, which doesn't count, since the crystal absorbs at or near those wavelengths.", "Sunlight (AM1.5G) offers 34.0 mA/cm² above the band gap of 1.37 eV, of which a film 500 nm thick on a mirror, with no reflection at its front, absorbs 19.7. With only the radiative loss of a perfect absorber with that gap, a film's efficiency would be 19.2%.", "Spin–orbit coupling, which is left out, narrows the least direct gap by 0.06 eV, and may move the onsets by as much."]}, "run_times": {"this_property": ["HSE06 single point with band energies (8 atoms, 64 k-points, bands at 3 k-points): 27 s on 16 vCPUs (Intel Xeon).", "r²SCAN+rVV10 single point with independent-particle optics (8 atoms, 72 k-points, 36-point k-mesh for the optics, 73 bands, k·p interpolation between the k-points): 53 s on 4 vCPUs (Intel Xeon).", "r²SCAN+rVV10 single point with independent-particle optics (8 atoms, 72 k-points, 1 k-point for the optics, 14 empty bands): 33 s on 4 vCPUs (Intel Xeon).", "Together these used 13 vCPU-minutes."]}}